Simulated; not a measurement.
{"material": "amorphous Sc₀.₆Si₀.₄O₁.₀₃N₀.₄₄ on GaN", "family": "amorphous insulators on GaN and silicon carbide", "design": {"channel": "GaN", "host": "Sc", "guest": "Si", "share": 0.4, "nitrogen": 0.3}, "what": "one periodic stack of amorphous Sc₀.₆Si₀.₄O₁.₀₃N₀.₄₄ and GaN(0001), with two interfaces", "formula": "Ga120Sc30H18N144O58Si20", "method": "Quenched from the melt with the learned potential PET-MAD, and partly relaxed in r²SCAN with the channel's inner planes held. The barriers use this stack's line-up, HSE06 edges for the channel, and dielectric-dependent PBE0 edges for the vibrating glass. The channel is two mirrored halves, whose backs are capped with hydrogen and face each other across a gap.", "check_against_measurements": {"summary": "Barriers for holes were compared with 18 photoemission values from three groups, mostly of simple oxides on GaN. A change of insulator within one group's values was 0.63 eV off, against 1.03 eV for predicting no change, but among the metal oxides alone it was hardly better than predicting no change. Barriers for electrons failed the same check (1.6 eV off, no better than no change), and oxynitrides, the interface's own dipole and the other properties are unchecked.", "properties": {"barrier for holes": {"bar": "missed, with an error in a change of 0.63 eV, where 0.5 was allowed and predicting no change gives 1.03", "least_change_taken_as_resolved": "0.65 eV"}}, "failed": {"barrier for electrons": "an error in a change of 1.63 eV, against a bar of 0.50 and 1.60 for predicting no change"}}, "known_limit": "Against 12 measured cases on GaN and SiC, ten of this method's conduction edges were within about 0.8 eV, as often high as low. MgO's was about 3 eV too low, and that of an oxide of Al and Ti 1.5 eV too high. So a change in the barrier for electrons between insulators was no better than predicting none.", "caveats": ["By our own rule, a cell is partly crystallised if its cations' strongest Bragg peak is over half a perfect crystal's. Glassy ones have 0.15 to 0.4 of it, and some lie between.", "The hybrid's gaps of these glasses can miss those of real films by about 2 eV either way. Silica's is 9.9 eV against a measured 8.9 (Afanas'ev and Stesmans, 2000), and MgO's barriers on GaN are 2.3 eV for holes and 0.1 for electrons, against a measured 1.2 and 2.8 (Supardan and colleagues, 2019)."], "quench_ps": 13.8, "partly_crystallised": false, "strongest_bragg_peak_of_the_cations": 0.27, "barriers_ev": {"electrons": 1.85, "holes": 0.285}, "r2scan_gap_at_one_k_point_ev": 1.644, "largest_force_left_ev_angstrom": 0.09, "structure_from_learned_potential": {"lattice_angstrom": [[9.567, 5.524, 0.0], [-9.567, 5.524, 0.0], [0.0, 0.0, 46.349]], "sites_fractional": [["Ga", 0.9981, 0.5052, 0.6091], ["Ga", 0.1648, 0.8382, 0.6061], ["Ga", 0.9922, 0.0004, 0.6034], ["Ga", 0.1631, 0.3367, 0.6048], ["Ga", 0.329, 0.673, 0.6089], ["Ga", 0.3329, 0.1705, 0.5962], ["Ga", 0.5055, 0.5056, 0.6021], ["Ga", 0.662, 0.8344, 0.6059], ["Ga", 0.5025, 0.0052, 0.6053], ["Ga", 0.6709, 0.3375, 0.6036], ["Ga", 0.8334, 0.6718, 0.6062], ["Ga", 0.8325, 0.1697, 0.6054], ["N", 0.1651, 0.6719, 0.5928], ["N", 0.3338, 0.0029, 0.5915], ["N", 0.1639, 0.1687, 0.5916], ["N", 0.3332, 0.505, 0.5927], ["N", 0.4942, 0.8352, 0.5919], ["N", 0.5016, 0.3353, 0.5899], ["N", 0.6683, 0.6731, 0.5903], ["N", 0.8291, 0.0025, 0.5901], ["N", 0.6661, 0.1689, 0.591], ["N", 0.8351, 0.505, 0.5913], ["N", 0.001, 0.8385, 0.5911], ["N", 0.9985, 0.3376, 0.5916], ["Ga", 0.1663, 0.6663, 0.5505], ["Ga", 0.3333, 0.9974, 0.5484], ["Ga", 0.1638, 0.1668, 0.5481], ["Ga", 0.333, 0.5018, 0.5498], ["Ga", 0.499, 0.8325, 0.5499], ["Ga", 0.5027, 0.3355, 0.5475], ["Ga", 0.6684, 0.669, 0.5489], ["Ga", 0.8317, 0.0, 0.5489], ["Ga", 0.667, 0.1665, 0.5491], ["Ga", 0.8353, 0.5016, 0.5496], ["Ga", 0.9999, 0.8332, 0.5493], ["Ga", 0.9989, 0.3344, 0.5497], ["N", 0.0, 0.5, 0.5355], ["N", 0.1667, 0.8333, 0.5355], ["N", 0.0, 0.0, 0.5355], ["N", 0.1667, 0.3333, 0.5355], ["N", 0.3333, 0.6667, 0.5355], ["N", 0.3333, 0.1667, 0.5355], ["N", 0.5, 0.5, 0.5355], ["N", 0.6667, 0.8333, 0.5355], ["N", 0.5, 0.0, 0.5355], ["N", 0.6667, 0.3333, 0.5355], ["N", 0.8333, 0.6667, 0.5355], ["N", 0.8333, 0.1667, 0.5355], ["Ga", 0.0, 0.5, 0.4933], ["Ga", 0.1667, 0.8333, 0.4933], ["Ga", 0.0, 0.0, 0.4933], ["Ga", 0.1667, 0.3333, 0.4933], ["Ga", 0.3333, 0.6667, 0.4933], ["Ga", 0.3333, 0.1667, 0.4933], ["Ga", 0.5, 0.5, 0.4933], ["Ga", 0.6667, 0.8333, 0.4933], ["Ga", 0.5, 0.0, 0.4933], ["Ga", 0.6667, 0.3333, 0.4933], ["Ga", 0.8333, 0.6667, 0.4933], ["Ga", 0.8333, 0.1667, 0.4933], ["N", 0.1667, 0.6667, 0.4795], ["N", 0.3333, 1.0, 0.4795], ["N", 0.1667, 0.1667, 0.4795], ["N", 0.3333, 0.5, 0.4795], ["N", 0.5, 0.8333, 0.4795], ["N", 0.5, 0.3333, 0.4795], ["N", 0.6667, 0.6667, 0.4795], ["N", 0.8333, 1.0, 0.4795], ["N", 0.6667, 0.1667, 0.4795], ["N", 0.8333, 0.5, 0.4795], ["N", 0.0, 0.8333, 0.4795], ["N", 1.0, 0.3333, 0.4795], ["Ga", 0.1667, 0.6667, 0.4373], ["Ga", 0.3333, 1.0, 0.4373], ["Ga", 0.1667, 0.1667, 0.4373], ["Ga", 0.3333, 0.5, 0.4373], ["Ga", 0.5, 0.8333, 0.4373], ["Ga", 0.5, 0.3333, 0.4373], ["Ga", 0.6667, 0.6667, 0.4373], ["Ga", 0.8333, 1.0, 0.4373], ["Ga", 0.6667, 0.1667, 0.4373], ["Ga", 0.8333, 0.5, 0.4373], ["Ga", 0.0, 0.8333, 0.4373], ["Ga", 1.0, 0.3333, 0.4373], ["N", 0.0, 0.5, 0.4234], ["N", 0.1667, 0.8333, 0.4234], ["N", 0.0, 0.0, 0.4234], ["N", 0.1667, 0.3333, 0.4234], ["N", 0.3333, 0.6667, 0.4234], ["N", 0.3333, 0.1667, 0.4234], ["N", 0.5, 0.5, 0.4234], ["N", 0.6667, 0.8333, 0.4234], ["N", 0.5, 0.0, 0.4234], ["N", 0.6667, 0.3333, 0.4234], ["N", 0.8333, 0.6667, 0.4234], ["N", 0.8333, 0.1667, 0.4234], ["Ga", 0.0, 0.5, 0.3812], ["Ga", 0.1667, 0.8333, 0.3812], ["Ga", 0.0, 0.0, 0.3812], ["Ga", 0.1667, 0.3333, 0.3812], ["Ga", 0.3333, 0.6667, 0.3812], ["Ga", 0.3333, 0.1667, 0.3812], ["Ga", 0.5, 0.5, 0.3812], ["Ga", 0.6667, 0.8333, 0.3812], ["Ga", 0.5, 0.0, 0.3812], ["Ga", 0.6667, 0.3333, 0.3812], ["Ga", 0.8333, 0.6667, 0.3812], ["Ga", 0.8333, 0.1667, 0.3812], ["N", 0.1667, 0.6667, 0.3674], ["N", 0.3333, 1.0, 0.3674], ["N", 0.1667, 0.1667, 0.3674], ["N", 0.3333, 0.5, 0.3674], ["N", 0.5, 0.8333, 0.3674], ["N", 0.5, 0.3333, 0.3674], ["N", 0.6667, 0.6667, 0.3674], ["N", 0.8333, 1.0, 0.3674], ["N", 0.6667, 0.1667, 0.3674], ["N", 0.8333, 0.5, 0.3674], ["N", 0.0, 0.8333, 0.3674], ["N", 1.0, 0.3333, 0.3674], ["H", 0.3333, 1.0, 0.3454], ["H", 0.1667, 0.1667, 0.3454], ["H", 0.3333, 0.5, 0.3454], ["H", 0.5, 0.8333, 0.3454], ["H", 0.6667, 0.6667, 0.3454], ["H", 0.6667, 0.1667, 0.3454], ["H", 0.8333, 0.5, 0.3454], ["H", 0.0, 0.8333, 0.3454], ["H", 1.0, 0.3333, 0.3454], ["Ga", 0.0116, 0.4989, 0.9998], ["Ga", 0.1693, 0.831, 0.0005], ["Ga", 0.0015, 0.9993, 0.9985], ["Ga", 0.1622, 0.3245, 0.9966], ["Ga", 0.3346, 0.6688, 0.9948], ["Ga", 0.3436, 0.1718, 0.0038], ["Ga", 0.5043, 0.5005, 0.0007], ["Ga", 0.6662, 0.8337, 0.0002], ["Ga", 0.4994, 0.9994, 0.0025], ["Ga", 0.6761, 0.3324, 0.003], ["Ga", 0.8399, 0.6625, 0.9981], ["Ga", 0.832, 0.1621, 0.0014], ["N", 0.1743, 0.6684, 0.0139], ["N", 0.3317, 0.9994, 0.0152], ["N", 0.1714, 0.1663, 0.0132], ["N", 0.3324, 0.4982, 0.0104], ["N", 0.4983, 0.8293, 0.0137], ["N", 0.5116, 0.3401, 0.0156], ["N", 0.6725, 0.6667, 0.0126], ["N", 0.8339, 0.9974, 0.0143], ["N", 0.6668, 0.1651, 0.0156], ["N", 0.8419, 0.4998, 0.0134], ["N", 0.0017, 0.8313, 0.0129], ["N", 0.0011, 0.3276, 0.014], ["Ga", 0.1686, 0.6672, 0.0557], ["Ga", 0.3325, 0.9991, 0.0569], ["Ga", 0.1662, 0.1669, 0.0556], ["Ga", 0.3321, 0.5002, 0.0544], ["Ga", 0.499, 0.8314, 0.0557], ["Ga", 0.5018, 0.3349, 0.0573], ["Ga", 0.6682, 0.6671, 0.0555], ["Ga", 0.8334, 0.9995, 0.0561], ["Ga", 0.6669, 0.1663, 0.0572], ["Ga", 0.8355, 0.5012, 0.056], ["Ga", 0.0003, 0.8333, 0.0553], ["Ga", 0.0005, 0.3328, 0.0559], ["N", 0.0, 0.5, 0.0698], ["N", 0.1667, 0.8333, 0.0698], ["N", 0.0, 0.0, 0.0698], ["N", 0.1667, 0.3333, 0.0698], ["N", 0.3333, 0.6667, 0.0698], ["N", 0.3333, 0.1667, 0.0698], ["N", 0.5, 0.5, 0.0698], ["N", 0.6667, 0.8333, 0.0698], ["N", 0.5, 0.0, 0.0698], ["N", 0.6667, 0.3333, 0.0698], ["N", 0.8333, 0.6667, 0.0698], ["N", 0.8333, 0.1667, 0.0698], ["Ga", 0.0, 0.5, 0.1121], ["Ga", 0.1667, 0.8333, 0.1121], ["Ga", 0.0, 0.0, 0.1121], ["Ga", 0.1667, 0.3333, 0.1121], ["Ga", 0.3333, 0.6667, 0.1121], ["Ga", 0.3333, 0.1667, 0.1121], ["Ga", 0.5, 0.5, 0.1121], ["Ga", 0.6667, 0.8333, 0.1121], ["Ga", 0.5, 0.0, 0.1121], ["Ga", 0.6667, 0.3333, 0.1121], ["Ga", 0.8333, 0.6667, 0.1121], ["Ga", 0.8333, 0.1667, 0.1121], ["N", 0.1667, 0.6667, 0.1259], ["N", 0.3333, 1.0, 0.1259], ["N", 0.1667, 0.1667, 0.1259], ["N", 0.3333, 0.5, 0.1259], ["N", 0.5, 0.8333, 0.1259], ["N", 0.5, 0.3333, 0.1259], ["N", 0.6667, 0.6667, 0.1259], ["N", 0.8333, 1.0, 0.1259], ["N", 0.6667, 0.1667, 0.1259], ["N", 0.8333, 0.5, 0.1259], ["N", 0.0, 0.8333, 0.1259], ["N", 1.0, 0.3333, 0.1259], ["Ga", 0.1667, 0.6667, 0.1681], ["Ga", 0.3333, 1.0, 0.1681], ["Ga", 0.1667, 0.1667, 0.1681], ["Ga", 0.3333, 0.5, 0.1681], ["Ga", 0.5, 0.8333, 0.1681], ["Ga", 0.5, 0.3333, 0.1681], ["Ga", 0.6667, 0.6667, 0.1681], ["Ga", 0.8333, 1.0, 0.1681], ["Ga", 0.6667, 0.1667, 0.1681], ["Ga", 0.8333, 0.5, 0.1681], ["Ga", 0.0, 0.8333, 0.1681], ["Ga", 1.0, 0.3333, 0.1681], ["N", 0.0, 0.5, 0.1819], ["N", 0.1667, 0.8333, 0.1819], ["N", 0.0, 0.0, 0.1819], ["N", 0.1667, 0.3333, 0.1819], ["N", 0.3333, 0.6667, 0.1819], ["N", 0.3333, 0.1667, 0.1819], ["N", 0.5, 0.5, 0.1819], ["N", 0.6667, 0.8333, 0.1819], ["N", 0.5, 0.0, 0.1819], ["N", 0.6667, 0.3333, 0.1819], ["N", 0.8333, 0.6667, 0.1819], ["N", 0.8333, 0.1667, 0.1819], ["Ga", 0.0, 0.5, 0.2241], ["Ga", 0.1667, 0.8333, 0.2241], ["Ga", 0.0, 0.0, 0.2241], ["Ga", 0.1667, 0.3333, 0.2241], ["Ga", 0.3333, 0.6667, 0.2241], ["Ga", 0.3333, 0.1667, 0.2241], ["Ga", 0.5, 0.5, 0.2241], ["Ga", 0.6667, 0.8333, 0.2241], ["Ga", 0.5, 0.0, 0.2241], ["Ga", 0.6667, 0.3333, 0.2241], ["Ga", 0.8333, 0.6667, 0.2241], ["Ga", 0.8333, 0.1667, 0.2241], ["N", 0.1667, 0.6667, 0.238], ["N", 0.3333, 1.0, 0.238], ["N", 0.1667, 0.1667, 0.238], ["N", 0.3333, 0.5, 0.238], ["N", 0.5, 0.8333, 0.238], ["N", 0.5, 0.3333, 0.238], ["N", 0.6667, 0.6667, 0.238], ["N", 0.8333, 1.0, 0.238], ["N", 0.6667, 0.1667, 0.238], ["N", 0.8333, 0.5, 0.238], ["N", 0.0, 0.8333, 0.238], ["N", 1.0, 0.3333, 0.238], ["H", 0.3333, 1.0, 0.26], ["H", 0.1667, 0.1667, 0.26], ["H", 0.3333, 0.5, 0.26], ["H", 0.5, 0.8333, 0.26], ["H", 0.6667, 0.6667, 0.26], ["H", 0.6667, 0.1667, 0.26], ["H", 0.8333, 0.5, 0.26], ["H", 0.0, 0.8333, 0.26], ["H", 1.0, 0.3333, 0.26], ["Sc", 0.6298, 0.7793, 0.7618], ["Si", 0.6978, 0.0691, 0.7716], ["Sc", 0.9033, 0.7894, 0.8382], ["N", 0.3242, 0.1486, 0.8317], ["N", 0.2581, 0.2878, 0.7412], ["O", 0.4786, 0.7357, 0.7279], ["O", 0.8083, 0.1468, 0.7975], ["O", 0.79, 0.8759, 0.795], ["O", 0.2564, 0.5376, 0.7659], ["O", 0.4818, 0.9991, 0.9638], ["N", 0.1336, 0.297, 0.9552], ["N", 0.124, 0.4939, 0.708], ["N", 0.2993, 0.883, 0.8154], ["Sc", 0.8211, 0.8203, 0.9435], ["Sc", 0.9378, 0.8672, 0.7723], ["Sc", 0.1886, 0.6625, 0.8331], ["Si", 0.503, 0.216, 0.8272], ["O", 0.8417, 0.9981, 0.6908], ["O", 0.6264, 0.1362, 0.7515], ["O", 0.8046, 0.4935, 0.8808], ["Si", 0.9025, 0.0162, 0.8835], ["N", 0.2184, 0.0979, 0.6984], ["Si", 0.7347, 0.472, 0.7995], ["Si", 0.9087, 0.5092, 0.8531], ["Sc", 0.3776, 0.5323, 0.9301], ["O", 0.5115, 0.4704, 0.9598], ["O", 0.1027, 0.6675, 0.9137], ["O", 0.4958, 0.024, 0.6462], ["Sc", 0.5633, 0.5929, 0.8263], ["O", 0.4086, 0.4678, 0.6958], ["N", 0.0089, 0.5036, 0.6493], ["O", 0.0222, 0.1356, 0.9056], ["N", 0.9825, 0.9977, 0.9587], ["O", 0.7654, 0.4693, 0.7651], ["Sc", 0.9886, 0.8405, 0.6656], ["Sc", 0.1542, 0.8848, 0.7276], ["Si", 0.474, 0.95, 0.8096], ["O", 0.047, 0.0015, 0.7415], ["O", 0.4206, 0.2019, 0.9663], ["O", 0.7574, 0.6236, 0.8105], ["O", 0.6897, 0.3409, 0.9565], ["Sc", 0.4967, 0.8531, 0.6671], ["N", 0.0471, 0.5106, 0.9606], ["O", 0.6526, 0.8239, 0.9601], ["N", 0.0191, 0.7386, 0.6998], ["O", 0.6161, 0.0051, 0.6989], ["Sc", 0.407, 0.2949, 0.71], ["O", 0.3495, 0.8772, 0.9167], ["N", 0.8302, 0.1594, 0.6467], ["O", 0.5121, 0.1962, 0.6948], ["O", 0.9719, 0.3798, 0.7574], ["Sc", 0.4571, 0.9033, 0.7346], ["Si", 0.779, 0.0763, 0.7111], ["O", 0.5643, 0.9484, 0.8377], ["N", 0.8279, 0.1065, 0.868], ["N", 0.8087, 0.8613, 0.9017], ["N", 0.332, 0.6738, 0.6508], ["O", 0.5332, 0.12, 0.8058], ["O", 0.1932, 0.8337, 0.96], ["O", 0.7751, 0.7505, 0.7435], ["O", 0.5153, 0.3241, 0.9157], ["N", 0.8167, 0.4211, 0.8224], ["Si", 0.3381, 0.5177, 0.7924], ["O", 0.6688, 0.336, 0.6435], ["O", 0.172, 0.8733, 0.646], ["N", 0.0303, 0.457, 0.8515], ["O", 0.6312, 0.1238, 0.9174], ["O", 0.008, 0.7362, 0.7577], ["Si", 0.7589, 0.231, 0.9378], ["Si", 0.5354, 0.3408, 0.9496], ["Si", 0.2382, 0.9987, 0.8094], ["Si", 0.3359, 0.2577, 0.7699], ["O", 0.7698, 0.02, 0.7448], ["O", 0.2229, 0.1135, 0.9284], ["Sc", 0.9242, 0.5468, 0.9315], ["Si", 0.8196, 0.0018, 0.6554], ["Si", 0.0656, 0.3958, 0.939], ["O", 0.0023, 0.6815, 0.848], ["O", 0.5067, 0.6028, 0.7835], ["N", 0.6753, 0.7575, 0.8507], ["N", 0.3452, 0.6847, 0.9514], ["O", 0.7841, 0.1483, 0.9631], ["N", 0.5502, 0.9128, 0.7804], ["O", 0.0847, 0.5751, 0.7989], ["O", 0.2656, 0.8093, 0.7486], ["O", 0.96, 0.9966, 0.6436], ["O", 0.1679, 0.2828, 0.8517], ["Sc", 0.1131, 0.6148, 0.7586], ["O", 0.1833, 0.4521, 0.9112], ["Sc", 0.6302, 0.0642, 0.8757], ["Si", 0.6436, 0.7701, 0.8865], ["O", 0.4846, 0.3028, 0.7519], ["Sc", 0.9508, 0.366, 0.8073], ["Sc", 0.8472, 0.6349, 0.7288], ["O", 0.697, 0.47, 0.7058], ["Sc", 0.6839, 0.5073, 0.663], ["N", 0.8331, 0.2551, 0.7059], ["Sc", 0.1407, 0.6598, 0.6759], ["Sc", 0.6603, 0.3127, 0.7351], ["Sc", 0.5938, 0.3979, 0.879], ["Sc", 0.6696, 0.1932, 0.6695], ["O", 0.5689, 0.3654, 0.8089], ["O", 0.5718, 0.2245, 0.859], ["N", 0.3111, 0.3491, 0.7989], ["N", 0.6641, 0.8641, 0.6458], ["Sc", 0.3359, 0.029, 0.6732], ["O", 0.8478, 0.656, 0.9573], ["O", 0.0664, 0.9116, 0.8091], ["Si", 0.094, 0.134, 0.938], ["N", 0.9084, 0.3369, 0.9196], ["Si", 0.2325, 0.7404, 0.9363], ["Si", 0.9934, 0.3447, 0.7245], ["Si", 0.2989, 0.2926, 0.8353], ["Sc", 0.5364, 0.8956, 0.9374], ["Sc", 0.3329, 0.0249, 0.9394], ["O", 0.4497, 0.4124, 0.8522], ["O", 0.3307, 0.8794, 0.6958], ["Sc", 0.0403, 0.3169, 0.8781], ["O", 0.0287, 0.2147, 0.7159], ["N", 0.835, 0.6786, 0.6461], ["Sc", 0.3182, 0.5269, 0.7257], ["O", 0.9546, 0.9762, 0.8535], ["O", 0.1712, 0.3386, 0.6451], ["O", 0.2772, 0.0895, 0.7777], ["O", 0.336, 0.5917, 0.8225], ["O", 0.5728, 0.8686, 0.8938], ["Sc", 0.3535, 0.5001, 0.6574], ["Si", 0.1303, 0.1466, 0.7232], ["Sc", 0.7623, 0.9706, 0.8294], ["O", 0.541, 0.619, 0.9028], ["O", 0.5132, 0.4893, 0.6416], ["Sc", 0.0066, 0.3387, 0.6657]]}, "structure_after_r2scan": {"lattice_angstrom": [[9.567, 5.524, 0.0], [-9.567, 5.524, 0.0], [0.0, 0.0, 46.349]], "sites_fractional": [["Ga", 0.9974, 0.5038, 0.6088], ["Ga", 0.1628, 0.8351, 0.6063], ["Ga", 0.9909, 0.9978, 0.6038], ["Ga", 0.1619, 0.3343, 0.6047], ["Ga", 0.3283, 0.6701, 0.6091], ["Ga", 0.3323, 0.1695, 0.5968], ["Ga", 0.5029, 0.5032, 0.6028], ["Ga", 0.6611, 0.8327, 0.6062], ["Ga", 0.5006, 0.0034, 0.6056], ["Ga", 0.67, 0.3359, 0.6046], ["Ga", 0.8296, 0.6677, 0.6072], ["Ga", 0.8306, 0.1668, 0.6056], ["N", 0.1649, 0.6704, 0.5927], ["N", 0.3319, 0.001, 0.5917], ["N", 0.1625, 0.1662, 0.5916], ["N", 0.3316, 0.5024, 0.5924], ["N", 0.4937, 0.8341, 0.592], ["N", 0.5013, 0.3341, 0.5902], ["N", 0.666, 0.6704, 0.5907], ["N", 0.8285, 0.0004, 0.5901], ["N", 0.6646, 0.1676, 0.5913], ["N", 0.8333, 0.5029, 0.5915], ["N", 0.9984, 0.8351, 0.5916], ["N", 0.9971, 0.3354, 0.5917], ["Ga", 0.1664, 0.6662, 0.5506], ["Ga", 0.3331, 0.9973, 0.5487], ["Ga", 0.1636, 0.1666, 0.5484], ["Ga", 0.3329, 0.5016, 0.5499], ["Ga", 0.4989, 0.8325, 0.5501], ["Ga", 0.5028, 0.3355, 0.548], ["Ga", 0.6682, 0.6687, 0.5493], ["Ga", 0.8316, 0.9999, 0.549], ["Ga", 0.6669, 0.1666, 0.5494], ["Ga", 0.8348, 0.5014, 0.55], ["Ga", 0.9993, 0.8325, 0.5497], ["Ga", 0.9987, 0.3341, 0.5499], ["N", 0.0, 0.5, 0.5355], ["N", 0.1667, 0.8333, 0.5355], ["N", 0.0, 0.0, 0.5355], ["N", 0.1667, 0.3333, 0.5355], ["N", 0.3333, 0.6667, 0.5355], ["N", 0.3333, 0.1667, 0.5355], ["N", 0.5, 0.5, 0.5355], ["N", 0.6667, 0.8333, 0.5355], ["N", 0.5, 0.0, 0.5355], ["N", 0.6667, 0.3333, 0.5355], ["N", 0.8333, 0.6667, 0.5355], ["N", 0.8333, 0.1667, 0.5355], ["Ga", 0.0, 0.5, 0.4933], ["Ga", 0.1667, 0.8333, 0.4933], ["Ga", 0.0, 0.0, 0.4933], ["Ga", 0.1667, 0.3333, 0.4933], ["Ga", 0.3333, 0.6667, 0.4933], ["Ga", 0.3333, 0.1667, 0.4933], ["Ga", 0.5, 0.5, 0.4933], ["Ga", 0.6667, 0.8333, 0.4933], ["Ga", 0.5, 0.0, 0.4933], ["Ga", 0.6667, 0.3333, 0.4933], ["Ga", 0.8333, 0.6667, 0.4933], ["Ga", 0.8333, 0.1667, 0.4933], ["N", 0.1667, 0.6667, 0.4795], ["N", 0.3333, 1.0, 0.4795], ["N", 0.1667, 0.1667, 0.4795], ["N", 0.3333, 0.5, 0.4795], ["N", 0.5, 0.8333, 0.4795], ["N", 0.5, 0.3333, 0.4795], ["N", 0.6667, 0.6667, 0.4795], ["N", 0.8333, 1.0, 0.4795], ["N", 0.6667, 0.1667, 0.4795], ["N", 0.8333, 0.5, 0.4795], ["N", 0.0, 0.8333, 0.4795], ["N", 1.0, 0.3333, 0.4795], ["Ga", 0.1667, 0.6667, 0.4373], ["Ga", 0.3333, 1.0, 0.4373], ["Ga", 0.1667, 0.1667, 0.4373], ["Ga", 0.3333, 0.5, 0.4373], ["Ga", 0.5, 0.8333, 0.4373], ["Ga", 0.5, 0.3333, 0.4373], ["Ga", 0.6667, 0.6667, 0.4373], ["Ga", 0.8333, 1.0, 0.4373], ["Ga", 0.6667, 0.1667, 0.4373], ["Ga", 0.8333, 0.5, 0.4373], ["Ga", 0.0, 0.8333, 0.4373], ["Ga", 1.0, 0.3333, 0.4373], ["N", 0.0, 0.5, 0.4234], ["N", 0.1667, 0.8333, 0.4234], ["N", 0.0, 0.0, 0.4234], ["N", 0.1667, 0.3333, 0.4234], ["N", 0.3333, 0.6667, 0.4234], ["N", 0.3333, 0.1667, 0.4234], ["N", 0.5, 0.5, 0.4234], ["N", 0.6667, 0.8333, 0.4234], ["N", 0.5, 0.0, 0.4234], ["N", 0.6667, 0.3333, 0.4234], ["N", 0.8333, 0.6667, 0.4234], ["N", 0.8333, 0.1667, 0.4234], ["Ga", 0.0, 0.5, 0.3812], ["Ga", 0.1667, 0.8333, 0.3812], ["Ga", 0.0, 0.0, 0.3812], ["Ga", 0.1667, 0.3333, 0.3812], ["Ga", 0.3333, 0.6667, 0.3812], ["Ga", 0.3333, 0.1667, 0.3812], ["Ga", 0.5, 0.5, 0.3812], ["Ga", 0.6667, 0.8333, 0.3812], ["Ga", 0.5, 0.0, 0.3812], ["Ga", 0.6667, 0.3333, 0.3812], ["Ga", 0.8333, 0.6667, 0.3812], ["Ga", 0.8333, 0.1667, 0.3812], ["N", 0.1667, 0.6667, 0.3674], ["N", 0.3333, 1.0, 0.3674], ["N", 0.1667, 0.1667, 0.3674], ["N", 0.3333, 0.5, 0.3674], ["N", 0.5, 0.8333, 0.3674], ["N", 0.5, 0.3333, 0.3674], ["N", 0.6667, 0.6667, 0.3674], ["N", 0.8333, 1.0, 0.3674], ["N", 0.6667, 0.1667, 0.3674], ["N", 0.8333, 0.5, 0.3674], ["N", 0.0, 0.8333, 0.3674], ["N", 1.0, 0.3333, 0.3674], ["H", 0.3333, 1.0, 0.3454], ["H", 0.1667, 0.1667, 0.3454], ["H", 0.3333, 0.5, 0.3454], ["H", 0.5, 0.8333, 0.3454], ["H", 0.6667, 0.6667, 0.3454], ["H", 0.6667, 0.1667, 0.3454], ["H", 0.8333, 0.5, 0.3454], ["H", 0.0, 0.8333, 0.3454], ["H", 1.0, 0.3333, 0.3454], ["Ga", 0.0139, 0.5024, 0.9987], ["Ga", 0.1675, 0.8292, 0.0017], ["Ga", 0.0004, 0.9981, 0.9989], ["Ga", 0.1617, 0.3234, 0.9968], ["Ga", 0.3358, 0.6664, 0.9959], ["Ga", 0.342, 0.1694, 0.0038], ["Ga", 0.5033, 0.4987, 0.0012], ["Ga", 0.6656, 0.8331, 0.0004], ["Ga", 0.4982, 0.9983, 0.0025], ["Ga", 0.6751, 0.3314, 0.0027], ["Ga", 0.8382, 0.6612, 0.998], ["Ga", 0.83, 0.1606, 0.0013], ["N", 0.1746, 0.667, 0.0145], ["N", 0.3309, 0.9981, 0.0156], ["N", 0.1707, 0.1655, 0.0133], ["N", 0.3319, 0.4956, 0.0113], ["N", 0.4986, 0.8291, 0.0141], ["N", 0.5106, 0.3378, 0.0156], ["N", 0.6716, 0.6654, 0.0128], ["N", 0.8334, 0.9972, 0.0146], ["N", 0.6656, 0.1645, 0.0157], ["N", 0.8423, 0.499, 0.0129], ["N", 0.9995, 0.8296, 0.0134], ["N", 0.0001, 0.329, 0.0132], ["Ga", 0.1684, 0.6666, 0.0559], ["Ga", 0.3325, 0.9991, 0.057], ["Ga", 0.1661, 0.1669, 0.0556], ["Ga", 0.332, 0.4997, 0.0546], ["Ga", 0.499, 0.8315, 0.0558], ["Ga", 0.5018, 0.3346, 0.0572], ["Ga", 0.6681, 0.667, 0.0554], ["Ga", 0.8332, 0.9995, 0.0561], ["Ga", 0.6666, 0.1663, 0.0571], ["Ga", 0.8357, 0.5011, 0.0556], ["Ga", 0.9996, 0.833, 0.0555], ["Ga", 0.0003, 0.3331, 0.0554], ["N", 0.0, 0.5, 0.0698], ["N", 0.1667, 0.8333, 0.0698], ["N", 0.0, 0.0, 0.0698], ["N", 0.1667, 0.3333, 0.0698], ["N", 0.3333, 0.6667, 0.0698], ["N", 0.3333, 0.1667, 0.0698], ["N", 0.5, 0.5, 0.0698], ["N", 0.6667, 0.8333, 0.0698], ["N", 0.5, 0.0, 0.0698], ["N", 0.6667, 0.3333, 0.0698], ["N", 0.8333, 0.6667, 0.0698], ["N", 0.8333, 0.1667, 0.0698], ["Ga", 0.0, 0.5, 0.1121], ["Ga", 0.1667, 0.8333, 0.1121], ["Ga", 0.0, 0.0, 0.1121], ["Ga", 0.1667, 0.3333, 0.1121], ["Ga", 0.3333, 0.6667, 0.1121], ["Ga", 0.3333, 0.1667, 0.1121], ["Ga", 0.5, 0.5, 0.1121], ["Ga", 0.6667, 0.8333, 0.1121], ["Ga", 0.5, 0.0, 0.1121], ["Ga", 0.6667, 0.3333, 0.1121], ["Ga", 0.8333, 0.6667, 0.1121], ["Ga", 0.8333, 0.1667, 0.1121], ["N", 0.1667, 0.6667, 0.1259], ["N", 0.3333, 1.0, 0.1259], ["N", 0.1667, 0.1667, 0.1259], ["N", 0.3333, 0.5, 0.1259], ["N", 0.5, 0.8333, 0.1259], ["N", 0.5, 0.3333, 0.1259], ["N", 0.6667, 0.6667, 0.1259], ["N", 0.8333, 1.0, 0.1259], ["N", 0.6667, 0.1667, 0.1259], ["N", 0.8333, 0.5, 0.1259], ["N", 0.0, 0.8333, 0.1259], ["N", 1.0, 0.3333, 0.1259], ["Ga", 0.1667, 0.6667, 0.1681], ["Ga", 0.3333, 1.0, 0.1681], ["Ga", 0.1667, 0.1667, 0.1681], ["Ga", 0.3333, 0.5, 0.1681], ["Ga", 0.5, 0.8333, 0.1681], ["Ga", 0.5, 0.3333, 0.1681], ["Ga", 0.6667, 0.6667, 0.1681], ["Ga", 0.8333, 1.0, 0.1681], ["Ga", 0.6667, 0.1667, 0.1681], ["Ga", 0.8333, 0.5, 0.1681], ["Ga", 0.0, 0.8333, 0.1681], ["Ga", 1.0, 0.3333, 0.1681], ["N", 0.0, 0.5, 0.1819], ["N", 0.1667, 0.8333, 0.1819], ["N", 0.0, 0.0, 0.1819], ["N", 0.1667, 0.3333, 0.1819], ["N", 0.3333, 0.6667, 0.1819], ["N", 0.3333, 0.1667, 0.1819], ["N", 0.5, 0.5, 0.1819], ["N", 0.6667, 0.8333, 0.1819], ["N", 0.5, 0.0, 0.1819], ["N", 0.6667, 0.3333, 0.1819], ["N", 0.8333, 0.6667, 0.1819], ["N", 0.8333, 0.1667, 0.1819], ["Ga", 0.0, 0.5, 0.2241], ["Ga", 0.1667, 0.8333, 0.2241], ["Ga", 0.0, 0.0, 0.2241], ["Ga", 0.1667, 0.3333, 0.2241], ["Ga", 0.3333, 0.6667, 0.2241], ["Ga", 0.3333, 0.1667, 0.2241], ["Ga", 0.5, 0.5, 0.2241], ["Ga", 0.6667, 0.8333, 0.2241], ["Ga", 0.5, 0.0, 0.2241], ["Ga", 0.6667, 0.3333, 0.2241], ["Ga", 0.8333, 0.6667, 0.2241], ["Ga", 0.8333, 0.1667, 0.2241], ["N", 0.1667, 0.6667, 0.238], ["N", 0.3333, 1.0, 0.238], ["N", 0.1667, 0.1667, 0.238], ["N", 0.3333, 0.5, 0.238], ["N", 0.5, 0.8333, 0.238], ["N", 0.5, 0.3333, 0.238], ["N", 0.6667, 0.6667, 0.238], ["N", 0.8333, 1.0, 0.238], ["N", 0.6667, 0.1667, 0.238], ["N", 0.8333, 0.5, 0.238], ["N", 0.0, 0.8333, 0.238], ["N", 1.0, 0.3333, 0.238], ["H", 0.3333, 1.0, 0.26], ["H", 0.1667, 0.1667, 0.26], ["H", 0.3333, 0.5, 0.26], ["H", 0.5, 0.8333, 0.26], ["H", 0.6667, 0.6667, 0.26], ["H", 0.6667, 0.1667, 0.26], ["H", 0.8333, 0.5, 0.26], ["H", 0.0, 0.8333, 0.26], ["H", 1.0, 0.3333, 0.26], ["Sc", 0.6248, 0.7718, 0.7629], ["Si", 0.691, 0.0619, 0.7719], ["Sc", 0.8944, 0.7852, 0.8397], ["N", 0.3165, 0.1402, 0.8332], ["N", 0.2548, 0.2802, 0.742], ["O", 0.473, 0.7255, 0.7296], ["O", 0.804, 0.1461, 0.7972], ["O", 0.7871, 0.8701, 0.7967], ["O", 0.2462, 0.5254, 0.7668], ["O", 0.474, 0.9912, 0.9641], ["N", 0.1326, 0.2973, 0.9553], ["N", 0.1271, 0.476, 0.705], ["N", 0.2939, 0.8754, 0.8164], ["Sc", 0.817, 0.8184, 0.9441], ["Sc", 0.9329, 0.8584, 0.7739], ["Sc", 0.1846, 0.6581, 0.835], ["Si", 0.4947, 0.2073, 0.8284], ["O", 0.8427, 0.9949, 0.6908], ["O", 0.6173, 0.1254, 0.7514], ["O", 0.8011, 0.4905, 0.884], ["Si", 0.8962, 0.0141, 0.8844], ["N", 0.2099, 0.0873, 0.6997], ["Si", 0.7251, 0.4673, 0.8025], ["Si", 0.9035, 0.5083, 0.8556], ["Sc", 0.3709, 0.522, 0.9315], ["O", 0.5028, 0.4617, 0.9606], ["O", 0.0871, 0.6634, 0.9139], ["O", 0.4916, 0.0181, 0.6463], ["Sc", 0.5495, 0.5891, 0.8282], ["O", 0.4103, 0.46, 0.6969], ["N", 0.0098, 0.5026, 0.6488], ["O", 0.0169, 0.133, 0.9065], ["N", 0.9794, 0.9961, 0.9593], ["O", 0.758, 0.4648, 0.7683], ["Sc", 0.982, 0.8299, 0.6661], ["Sc", 0.1493, 0.8784, 0.7286], ["Si", 0.4689, 0.9441, 0.8105], ["O", 0.0437, 0.9931, 0.7435], ["O", 0.4107, 0.1917, 0.966], ["O", 0.7452, 0.6173, 0.8132], ["O", 0.6807, 0.3341, 0.9575], ["Sc", 0.495, 0.8487, 0.667], ["N", 0.0637, 0.5302, 0.959], ["O", 0.6489, 0.8198, 0.9607], ["N", 0.0144, 0.7312, 0.7007], ["O", 0.6158, 0.9983, 0.699], ["Sc", 0.4037, 0.2846, 0.7112], ["O", 0.3317, 0.8515, 0.9197], ["N", 0.8271, 0.154, 0.6466], ["O", 0.5025, 0.185, 0.694], ["O", 0.9625, 0.3925, 0.7545], ["Sc", 0.4537, 0.8953, 0.7346], ["Si", 0.7795, 0.0709, 0.7116], ["O", 0.5601, 0.9454, 0.8388], ["N", 0.8233, 0.1065, 0.8691], ["N", 0.8021, 0.8606, 0.9026], ["N", 0.3311, 0.6683, 0.6506], ["O", 0.5269, 0.1137, 0.8067], ["O", 0.1816, 0.8222, 0.9618], ["O", 0.7705, 0.7416, 0.7451], ["O", 0.5097, 0.3244, 0.916], ["N", 0.8085, 0.4191, 0.8257], ["Si", 0.3293, 0.5074, 0.7933], ["O", 0.6659, 0.3331, 0.6444], ["O", 0.1661, 0.8642, 0.6464], ["N", 0.0235, 0.4543, 0.8538], ["O", 0.6212, 0.1237, 0.9179], ["O", 0.0035, 0.7278, 0.759], ["Si", 0.7494, 0.2237, 0.9386], ["Si", 0.5257, 0.3319, 0.95], ["Si", 0.2317, 0.9906, 0.8107], ["Si", 0.331, 0.2492, 0.771], ["O", 0.7597, 0.0088, 0.7452], ["O", 0.2167, 0.1054, 0.9284], ["Sc", 0.9077, 0.5413, 0.9291], ["Si", 0.8181, 0.9976, 0.6555], ["Si", 0.0634, 0.3961, 0.9391], ["O", 0.9948, 0.6787, 0.8499], ["O", 0.4981, 0.5957, 0.7845], ["N", 0.667, 0.7533, 0.8522], ["N", 0.3419, 0.673, 0.9533], ["O", 0.7741, 0.1397, 0.9636], ["N", 0.5464, 0.9064, 0.7818], ["O", 0.0789, 0.5654, 0.8012], ["O", 0.2631, 0.8042, 0.749], ["O", 0.957, 0.9889, 0.6436], ["O", 0.1599, 0.2771, 0.8519], ["Sc", 0.1099, 0.6132, 0.7614], ["O", 0.1783, 0.4501, 0.9114], ["Sc", 0.624, 0.0609, 0.8767], ["Si", 0.6368, 0.7677, 0.8879], ["O", 0.4801, 0.2926, 0.7532], ["Sc", 0.9412, 0.3619, 0.8104], ["Sc", 0.8437, 0.6278, 0.73], ["O", 0.6921, 0.4588, 0.7078], ["Sc", 0.672, 0.4986, 0.6648], ["N", 0.8305, 0.2478, 0.7052], ["Sc", 0.141, 0.6546, 0.6759], ["Sc", 0.6627, 0.3117, 0.7384], ["Sc", 0.5875, 0.3922, 0.8793], ["Sc", 0.6639, 0.1864, 0.6703], ["O", 0.5597, 0.357, 0.8106], ["O", 0.5646, 0.218, 0.8602], ["N", 0.3042, 0.3402, 0.7998], ["N", 0.6628, 0.8598, 0.646], ["Sc", 0.3296, 0.0198, 0.6739], ["O", 0.8406, 0.6511, 0.9573], ["O", 0.0602, 0.9029, 0.8107], ["Si", 0.0914, 0.1307, 0.9384], ["N", 0.9021, 0.3342, 0.9223], ["Si", 0.2057, 0.7093, 0.9401], ["Si", 0.9897, 0.3399, 0.7237], ["Si", 0.2917, 0.2844, 0.8362], ["Sc", 0.5184, 0.8775, 0.9381], ["Sc", 0.3199, 0.0055, 0.9398], ["O", 0.4404, 0.4051, 0.8536], ["O", 0.3283, 0.8695, 0.6957], ["Sc", 0.0371, 0.3114, 0.8788], ["O", 0.0136, 0.199, 0.7214], ["N", 0.8253, 0.6676, 0.6471], ["Sc", 0.3154, 0.5155, 0.7269], ["O", 0.945, 0.9733, 0.8541], ["O", 0.1666, 0.3317, 0.6447], ["O", 0.2711, 0.0815, 0.7791], ["O", 0.3287, 0.5824, 0.8235], ["O", 0.5669, 0.8669, 0.8948], ["Sc", 0.3448, 0.4912, 0.6592], ["Si", 0.1239, 0.1373, 0.7251], ["Sc", 0.7574, 0.9671, 0.8301], ["O", 0.5354, 0.6183, 0.9047], ["O", 0.5034, 0.4813, 0.642], ["Sc", 0.0026, 0.3353, 0.6649]]}, "definitions": "The barrier for holes is the channel's valence edge less the insulator's, and that for electrons is the insulator's conduction edge less the channel's. By our own rule, the glass's valence edge passes over one filled level for every 20 anions, which in oxides usually puts it 0.2 to 0.7 eV under the highest, and with nitrogen can put it further. Its conduction edge passes over up to as many empty levels that are spread over fewer than ten atoms.", "run_times": ["r²SCAN and HSE06 on the channel's crystal (4 atoms): 11 s on 16 vCPUs (Intel Xeon).", "melt, quench and vibrations of the glass with PET-MAD, 6 runs (112 atoms): 1,580 to 2,376 s each on 4 vCPUs (AMD EPYC, Intel Xeon).", "r²SCAN relaxation of the glass in the DFT code, 6 runs (112 atoms): 109 to 357 s each on 16 vCPUs (AMD EPYC, Intel Xeon).", "levels of the glass in the DFT code, once with HSE06 and twice with dielectric-dependent PBE0, 6 runs (112 atoms): 243 to 431 s each on 16 vCPUs (AMD EPYC, Intel Xeon).", "melt and quench of the insulator on the channel with PET-MAD, 10 runs (300 atoms): 1,520 to 2,464 s each on 16 vCPUs (AMD EPYC).", "r²SCAN relaxation of the stack in the DFT code, 10 runs (390 atoms): 380 to 818 s each on 16 vCPUs (AMD EPYC, Intel Xeon)."]}